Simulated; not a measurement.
{"formula": "CuBC4N4", "space_group": "P-43m", "property": "phonon spectrum", "method": {"name": "harmonic phonons by finite displacements in r²SCAN", "program": "The DFT code for the forces and phonopy 4.13 for the interpolation, with our own scripts for the force constants and sums", "known_error": "In our tests of r²SCAN on insulators without moments, the highest optical frequency at Γ, without any longitudinal shift, was typically 1.3% from the measured one (91 crystals) and the entropy at 298 K 1.2% (62), with nine in ten within about 6 and 4%, but one soft polar mode was 30% too low."}, "notes": ["The force constants are from frozen waves at 6 distinct wavevectors, on a superlattice that is at least 18 Å across.", "The LO–TO splitting is from Born charges and ε∞ found by perturbation theory with r²SCAN.", "The sums over the modes are given whether or not the crystal survives to each temperature, and leave out anharmonicity and thermal expansion.", "An instability between the calculated wavevectors could be missed, as could a weak one to a uniform strain.", "The Debye temperature is that of a Debye spectrum with the same mean frequency, and can lie far from the usual one, which rests on the sound waves.", "The dispersion's lines are in the reciprocal axes of the conventional cell, and run from Γ up to the wave that doubles the primitive cell. A point with * is interpolated, which is least sure for the lowest branches, and can make a real mode imaginary. At ζ = 0 the longitudinal modes have their shift for that direction.", "The remaining notes are on the crystal's structure and ground state.", "The gap in r²SCAN is typically 20 to 30% too narrow, by our tests."], "structure": {"cell": {"a": 5.385}, "sites": [["Cu", "1a", 0, 0, 0], ["B", "1b", 0.5, 0.5, 0.5], ["C", "4e", 0.3303, 0.3303, 0.3303], ["N", "4e", 0.2067, 0.2067, 0.2067]], "relaxed_in": "r²SCAN", "starting_structure": "a measured one from the Crystallography Open Database"}, "values": {"has_imaginary_modes": false, "highest_frequency_cm-1": 2315, "optical_frequencies_at_gamma_cm-1": [83, 83, 83, 179, 179, 179, 223, 223, 309, 309, 309, 338, 338, 338, 513, 513, 513, 527, 527, 595, 955, 955, 955, 2286, 2286, 2286, 2315], "frequencies_at_zone_boundary_cm-1": {"R": [28, 28, 28, 75, 75, 75, 184, 184, 184, 213, 213, 313, 313, 313, 338, 338, 338, 514, 514, 514, 525, 525, 595, 957, 957, 957, 2288, 2288, 2288, 2314], "X": [35, 35, 124, 124, 145, 145, 156, 166, 166, 178, 210, 249, 249, 285, 353, 353, 363, 522, 523, 531, 531, 535, 576, 955, 955, 968, 2286, 2286, 2294, 2310], "M": [39, 39, 125, 125, 135, 146, 147, 174, 174, 180, 208, 253, 253, 279, 353, 353, 362, 522, 522, 531, 531, 537, 576, 958, 958, 961, 2288, 2288, 2290, 2310]}, "dispersion_cm-1": {"(ζ, 0, 0)": {"ζ = 0": [0, 0, 0, 83, 83, 83, 179, 179, 179, 223, 223, 309, 309, 313, 338, 338, 338, 513, 513, 513, 527, 527, 595, 955, 955, 964, 2286, 2286, 2291, 2315], "ζ = 1/4*": [29, 29, 92, 98, 98, 105, 176, 176, 180, 199, 219, 277, 277, 301, 349, 349, 352, 518, 523, 523, 525, 530, 586, 955, 955, 965, 2286, 2286, 2292, 2313], "ζ = 1/2": [35, 35, 124, 124, 145, 145, 156, 166, 166, 178, 210, 249, 249, 285, 353, 353, 363, 522, 523, 531, 531, 535, 576, 955, 955, 968, 2286, 2286, 2294, 2310]}, "(ζ, ζ, 0)": {"ζ = 0": [0, 0, 0, 83, 83, 83, 179, 179, 179, 223, 223, 309, 309, 313, 338, 338, 338, 513, 513, 513, 527, 527, 595, 955, 955, 964, 2286, 2286, 2291, 2315], "ζ = 1/4": [29, 52, 94, 106, 109, 140, 157, 170, 190, 197, 205, 269, 274, 277, 346, 356, 358, 517, 522, 529, 530, 533, 580, 956, 957, 964, 2286, 2287, 2292, 2312], "ζ = 1/2": [39, 39, 125, 125, 135, 146, 147, 174, 174, 180, 208, 253, 253, 279, 353, 353, 362, 522, 522, 531, 531, 537, 576, 958, 958, 961, 2288, 2288, 2290, 2310]}, "(ζ, ζ, ζ)": {"ζ = 0": [0, 0, 0, 83, 83, 83, 179, 179, 179, 223, 223, 309, 309, 313, 338, 338, 338, 513, 513, 513, 527, 527, 595, 955, 955, 964, 2286, 2286, 2291, 2315], "ζ = 1/4*": [26, 26, 79, 130, 134, 134, 159, 159, 189, 197, 197, 257, 285, 285, 338, 359, 359, 520, 520, 527, 527, 539, 580, 957, 957, 963, 2287, 2287, 2291, 2311], "ζ = 1/2": [28, 28, 28, 75, 75, 75, 184, 184, 184, 213, 213, 313, 313, 313, 338, 338, 338, 514, 514, 514, 525, 525, 595, 957, 957, 957, 2288, 2288, 2288, 2314]}}, "density_of_states": {"bin_width_cm-1": 200, "percent_of_modes": [33, 23, 20, 0, 10, 0, 0, 0, 0, 0, 0, 13]}, "mean_frequency_cm-1": 620, "mean_frequency_by_element_cm-1": {"Cu": 140, "B": 814, "C": 752, "N": 559}, "debye_temperature_of_the_mean_frequency_K": 1189, "widest_gap_cm-1": 1318, "branch_groups": [{"branches": 11, "range_cm-1": [0, 223], "kinetic_energy_percent": {"N": 53, "Cu": 24, "C": 21}}, {"branches": 3, "range_cm-1": [249, 313], "kinetic_energy_percent": {"N": 44, "C": 32, "B": 13, "Cu": 12}}, {"branches": 3, "range_cm-1": [338, 363], "kinetic_energy_percent": {"C": 60, "N": 39}}, {"branches": 5, "range_cm-1": [513, 539], "kinetic_energy_percent": {"C": 78, "N": 21}}, {"branches": 1, "range_cm-1": [574, 595], "kinetic_energy_percent": {"N": 57, "C": 41}}, {"branches": 3, "range_cm-1": [955, 968], "kinetic_energy_percent": {"B": 78, "N": 13}}, {"branches": 3, "range_cm-1": [2286, 2294], "kinetic_energy_percent": {"C": 58, "N": 42}}, {"branches": 1, "range_cm-1": [2310, 2315], "kinetic_energy_percent": {"C": 57, "N": 42}}], "zero_point_energy_meV_per_atom": 115.3, "vibrational_free_energy_meV_per_atom": {"50 K": 115, "100 K": 113, "200 K": 102, "298 K": 85, "600 K": 1, "1000 K": -158}, "vibrational_entropy_J_per_K_mol_atoms": {"50 K": 2.4, "100 K": 6.4, "200 K": 13.8, "298 K": 19.8, "600 K": 32.7, "1000 K": 43.5}, "isochoric_heat_capacity_J_per_K_mol_atoms": {"50 K": 3.7, "100 K": 8.0, "200 K": 13.5, "298 K": 16.4, "600 K": 20.2, "1000 K": 22.3}, "isochoric_specific_heat_at_298_K_J_per_g_K": 0.92, "mean_on_site_force_constant_N_per_m": {"Cu": 101, "B": 488, "C": 822, "N": 690}, "rms_displacement_along_one_axis_at_298_K_Å": {"Cu": 0.17, "B": 0.161, "C": 0.173, "N": 0.19}, "rms_displacement_along_one_axis_at_0_K_Å": {"Cu": 0.056, "B": 0.063, "C": 0.073, "N": 0.081}}, "ground_state": {"method": "r²SCAN", "program": "dft", "energy_above_hull_meV_per_atom": 492, "magnetic_order": "none"}, "notes_on_the_results": {"notes": ["The optical frequencies at Γ are without the shift of the longitudinal modes, which takes none above the highest.", "The zone's boundary is listed only where a wave doubles the cell. The softest mode there has 39% of its kinetic energy on Cu, 29% on N and 26% on C."]}, "run_times": {"this_property": ["r²SCAN single point, 5 runs (10 atoms, 128 k-points): 8 to 16 s each on 4 vCPUs (AMD EPYC), summing to 68 s.", "r²SCAN single point, 30 runs: from 9 s (20 atoms, 64 k-points) to 37 s (40 atoms, 32 k-points) on 16 vCPUs, summing to 8.8 min.", "r²SCAN DFPT permittivity and Born charges with their ground state (10 atoms, 54 k-points, further k-points of its own for the field's response): 10 s on 4 vCPUs (AMD EPYC).", "phonopy, phonon spectrum and thermal properties from given force constants (10 atoms): 2 s on 4 vCPUs (AMD EPYC).", "phonopy, phonon density of states from given force constants (10 atoms): 2 s on 4 vCPUs (AMD EPYC).", "phonopy, phonon dispersion from given force constants (10 atoms): 2 s on 4 vCPUs (AMD EPYC).", "Together these used 2.4 vCPU-hours."]}}